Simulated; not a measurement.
{"formula": "LiPd2AgH2", "space_group": "Cmmm", "property": "Bader charges", "method": {"name": "r²SCAN, with Bader's analysis of the density", "program": "our DFT code", "known_error": "In our tests on over 100 crystals, our DFT code's and VASP's mean charges of an element differed by 0.01 e in the median, and by about 0.3 e at most, in perchlorates, where our DFT code's match a calculation with all the electrons."}, "notes": ["A Bader charge is not an oxidation state: in a salt it's usually smaller, and in an alloy it also counts how the atoms share the space.", "Our own script averages the atoms' charges, and gives any maximum of the density on a bond between two like atoms of a non-metal or metalloid to those atoms.", "Electrons between the atoms, as in an electride, count as an atom's unless the density has a maximum there."], "values": {"mean_charges_e": {"Li": 0.87, "Pd": -0.27, "Ag": 0.02, "H": -0.18}, "mean_basin_volumes_Å3": {"Li": 3.5, "Pd": 18.6, "Ag": 17.8, "H": 3.8}}, "structure": {"cell": {"a": 5.541, "b": 8.538, "c": 2.791}, "sites": [["Li", "2a", 0, 0, 0], ["Pd", "4f", 0.25, 0.25, 0.5], ["Ag", "2b", 0.5, 0, 0], ["H", "4i", 0, 0.2373, 0]], "relaxed_in": "r²SCAN", "starting_structure": "a calculated one, made by putting other elements into a structure from the Materials Project or the Crystallography Open Database and relaxing it with the learned potential PET-OMat"}, "ground_state": {"method": "r²SCAN", "program": "our DFT code", "energy_above_hull_meV_per_atom": 42, "magnetic_order": "none"}, "run_times": {"this_property": ["Our DFT code, r²SCAN single point with Bader charges (6 atoms, 1,296 k-points): 27 s on 4 vCPUs (Intel Xeon)."]}}